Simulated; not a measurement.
{"formula": "SrYAl3O7", "space_group": "Cmm2", "property": "Seebeck coefficient against doping and temperature", "of": {"carriers": "holes"}, "method": {"name": "Boltzmann equation at a constant relaxation time, on HSE06's bands with spin–orbit coupling, as our own script fitted them to its levels and r²SCAN's", "program": "The DFT code and BoltzTraP2 26.3.1", "known_error": "In our only tests with gaps over 1 eV in r²SCAN, on three oxides and TiCoSb, whose gaps reach 2.2 eV, it fell short of all 14 measured coefficients, typically by a third."}, "notes": ["BoltzTraP2 interpolated the bands from 101 k-points that symmetry leaves distinct, and misses further points near the edges by about 2 meV.", "Each mass is that of one parabolic band with as many holes and the same conductivity or Seebeck coefficient.", "While one sign of carrier conducts, the coefficient depends on how the relaxation time changes with energy, and not on its length. The second set of values has scattering in proportion to the density of states, which in doped crystals missed measurements by more, nearly always falling short, and sometimes had the wrong sign.", "Doping only moves the Fermi level in the static crystal's bands, which is crude at 10²¹ per cm³. Phonon drag and polarons are left out, and whether the crystal can be so doped or so heated isn't calculated.", "The remaining notes are on the crystal's structure and ground state.", "The gap in r²SCAN is typically 20 to 30% too narrow, by our tests."], "caution": "Some of these results are doubtful; see the notes after them.", "values": {"net_doping_per_cm3": [1e+18, 1e+19, 1e+20, 1e+21], "seebeck_coefficient_microvolt_per_K": {"300 K": [705, 506, 308, 114], "600 K": [778, 580, 382, 191], "900 K": [828, 630, 432, 238]}, "seebeck_coefficient_with_scattering_by_density_of_states_microvolt_per_K": {"300 K": [687, 488, 292, 100], "600 K": [745, 547, 348, 150], "900 K": [788, 590, 392, 195]}, "seebeck_coefficient_by_axis_microvolt_per_K": {"a": {"300 K": [726, 528, 333, 189], "600 K": [879, 681, 484, 294], "900 K": [919, 721, 523, 324]}, "b": {"300 K": [673, 474, 276, 86], "600 K": [783, 585, 389, 211], "900 K": [851, 653, 455, 265]}, "c": {"300 K": [717, 519, 320, 119], "600 K": [770, 572, 374, 176], "900 K": [809, 611, 413, 216]}}, "conductivity_over_relaxation_time_1e18_per_ohm_m_s": {"300 K": [0.0051, 0.051, 0.51, 4.3], "600 K": [0.0036, 0.036, 0.36, 3.2], "900 K": [0.0028, 0.028, 0.28, 2.6]}, "conductivity_over_relaxation_time_by_axis_1e18_per_ohm_m_s": {"a": {"300 K": [0.00039, 0.0039, 0.038, 0.34], "600 K": [0.00048, 0.0048, 0.049, 0.52], "900 K": [0.00059, 0.0059, 0.059, 0.61]}, "b": {"300 K": [0.0045, 0.044, 0.43, 2.9], "600 K": [0.0027, 0.027, 0.27, 2.4], "900 K": [0.0023, 0.023, 0.22, 2.1]}, "c": {"300 K": [0.011, 0.11, 1.1, 9.8], "600 K": [0.0077, 0.077, 0.76, 6.8], "900 K": [0.0055, 0.055, 0.55, 5.0]}}, "fermi_level_below_the_valence_band_top_eV": {"300 K": [-0.16, -0.1, -0.04, 0.04], "600 K": [-0.37, -0.25, -0.13, 0.0], "900 K": [-0.6, -0.43, -0.25, -0.06]}, "conductivity_mass_in_electron_masses": {"300 K": [5.5, 5.5, 5.6, 6.5], "600 K": [7.7, 7.7, 7.8, 8.7], "900 K": [10, 10, 10, 11]}, "seebeck_mass_in_electron_masses": {"300 K": [5.1, 5.1, 5.0, 4.2], "600 K": [4.5, 4.5, 4.5, 4.4], "900 K": [4.5, 4.5, 4.5, 4.4]}, "highest_power_factor_over_relaxation_time_1e10_W_per_m_K2_s": {"300 K": 6.9, "600 K": 12, "900 K": 15}, "doping_at_that_power_factor_per_cm3": {"300 K": 4e+20, "600 K": 1e+21, "900 K": 1e+21}, "seebeck_coefficient_at_that_power_factor_microvolt_per_K": {"300 K": 183, "600 K": 191, "900 K": 238}, "gap_of_these_bands_eV": 5.96}, "structure": {"cell": {"a": 10.906, "b": 11.109, "c": 5.118}, "sites": [["Sr", "4e", 0, 0.1611, 0], ["Y", "4d", 0.3405, 0, 0.0268], ["Al", "4c", 0.25, 0.25, 0.4998], ["Al", "4d", 0.1498, 0, 0.47], ["Al", "4e", 0, 0.3601, 0.5496], ["O", "2a", 0, 0, 0.3583], ["O", "2b", 0, 0.5, 0.7127], ["O", "4d", 0.1628, 0, 0.8054], ["O", "4e", 0, 0.3746, 0.2106], ["O", "8f", 0.1257, 0.2897, 0.6952], ["O", "8f", 0.2203, 0.122, 0.3034]], "relaxed_in": "r²SCAN", "starting_structure": "a calculated one from the Materials Project"}, "ground_state": {"method": "r²SCAN", "program": "dft", "energy_above_hull_meV_per_atom": 18, "magnetic_order": "none"}, "notes_on_the_results": {"notes": ["The holes are so heavy that they may hop rather than move in bands, which the calculation assumes.", "The bands are r²SCAN's, corrected by a fit to HSE06's own levels at 38 k-points. Near the edges the fit misses a point that is left out of it by about 2 meV, on average.", "The bands have a gap of 5.96 eV, against a gap of 4.96 eV in r²SCAN with spin–orbit coupling.", "Within 0.3 eV of their top, the valence bands have maxima at the zone-boundary point k = (0, 0, 0.5) (one valley), at a point near k = (0, 0.62, 0.5) (2 valleys, 0.11 eV lower), at the zone-boundary point k = (0.5, 0.5, 0.5) (one valley, 0.19 eV lower) and at the zone-boundary point k = (0, 1, 0.5) (one valley, 0.24 eV lower). Here k is in the reciprocal axes of the conventional cell. Valleys with a barrier of under 15 meV between them count as one.", "The values without an axis are for grains of all orientations side by side. It can conduct under 5% as well along a as it does at best, so the coefficient there is of little use.", "The highest power factor is sought among the dopings of 10¹⁷ to 10²¹ per cm³ that give the coefficient the carriers' own sign, and leave the Fermi level within 0.5 eV of the gap. At 600 and 900 K it is still rising at one of those limits."]}, "run_times": {"this_property": ["r²SCAN+SOC single point with band energies, 4 runs (24 atoms, 32 k-points): from 10 s (bands at 8 k-points) to 36 s (bands at 27 k-points) on 16 vCPUs, summing to 1.7 min.", "Gaussian-process model of a hybrid's correction to the bands, 3 runs: 1 to 2 s each on 4 vCPUs (Intel Xeon), summing to 5 s.", "HSE06+SOC single point with band energies, 3 runs (24 atoms, 16 k-points, light settings): from 5.5 min (bands at 12 k-points) to 7.8 min (bands at 9 k-points) on 16 vCPUs (Intel Xeon), summing to 19 min.", "BoltzTraP2, band interpolation and Boltzmann transport (24 atoms, 34 bands, 101 irreducible k-points): 7 s on 4 vCPUs (Intel Xeon).", "BoltzTraP2, band interpolation and search for valleys (24 atoms, 34 bands, 101 irreducible k-points): 2 s on 4 vCPUs (Intel Xeon).", "Together these used 5.6 vCPU-hours."]}}